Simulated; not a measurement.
{"formula": "NaAgCuF6", "space_group": "P4_2nm", "property": "orbital make-up of the electronic states", "method": {"name": "r²SCAN+U (U = 3 eV on Cu), with Löwdin's projections of the states", "program": "our DFT code", "known_error": "In our tests on eleven compounds of Cr to Ni, VASP's U, which acts on other orbitals than our DFT code's, gave the d states 1 to 9 points more of the valence edge, in one made the lowest empty state another band's, and moved the d states' centre up by up to 0.4 eV and the anion's p down by up to 0.6 in the five where those were compared, while another choice of orbitals often changes a share by 10 to 60% of itself."}, "notes": ["Our DFT code projects the states on free atoms' orbitals, made orthogonal by Löwdin's method, and our own script averages over energy, so counts and shares are approximate.", "A shell's centre is the mean energy of the middle 80% of its filled states, over all its element's atoms, and its marks are the means around their 10% and 90% points. Its count includes its share of the bonds, so a formally empty shell has one too.", "What a shell has below the lowest energy that is counted, as in the 2s bands of N, O and F, is left out, so its count can be short.", "Energies are from the valence-band top, and states are counted down to −12 eV. A shell may have gaps between its marks, so its centre is a mean and needn't be a level. Weight in a distant band can pull a mark far out, and the centre too.", "The U lowers the filled states of the shell that it acts on and raises the empty ones, so these figures depend on its size.", "The shares of the highest filled and the lowest empty state are means over any states that are degenerate with them. Those within 0.3 eV can differ, since a flatter band nearby can outweigh that state.", "The rest of the states lies in shells that aren't named, such as most elements' outer s, or in no orbital, as between the atoms. Most metals' empty p shells aren't projected on, so their neighbours' counts and shares take in part of that weight.", "The remaining notes are on the crystal's structure and ground state.", "r²SCAN+U can choose the wrong magnetic order, or give one to a crystal that really has none.", "Where Cu is beyond divalent, the gap and the moments can be false: r²SCAN with a U gave both to LaCuO₃, whose films are paramagnetic metals (Wang et al., arXiv:2504.07369, 2025)."], "caution": "The crystal's structure or ground state is in some doubt; see the notes after the results.", "values": {"filled_shells": {"Ag 4d": {"electrons_per_atom": 9.2, "centre_eV": -2.59, "lower_mark_eV": -4.9, "upper_mark_eV": -0.7}, "Cu 3d": {"electrons_per_atom": 8.7, "centre_eV": -5.43, "lower_mark_eV": -7.3, "upper_mark_eV": -2.5}, "F 2p": {"electrons_per_atom": 5.7, "centre_eV": -3.03, "lower_mark_eV": -5.3, "upper_mark_eV": -1.5}}, "shares_within_0.3_eV_of_the_valence_band_top_percent": {"Ag 4d": 50, "F 2p": 44, "Cu 3d": 4, "the rest": 2}, "shares_within_0.3_eV_of_the_conduction_band_bottom_percent": {"Ag 4d": 59, "F 2p": 35, "Cu 3d": 3, "the rest": 4}, "shares_of_the_highest_filled_state_percent": {"Ag 4d": 49, "F 2p": 46, "Cu 3d": 4, "the rest": 2}, "shares_of_the_lowest_empty_state_percent": {"Ag 4d": 60, "F 2p": 30, "Cu 3d": 5, "the rest": 5}}, "structure": {"cell": {"a": 4.823, "c": 9.902}, "sites": [["Na", "2a", 0, 0, 0], ["Ag", "2a", 0, 0, 0.3273], ["Cu", "2a", 0, 0, 0.6652], ["F", "4c", 0.1816, 0.1816, 0.5218], ["F", "4c", 0.195, 0.195, 0.8108], ["F", "4c", 0.2262, 0.2262, 0.1676]], "relaxed_in": "r²SCAN+U (U = 3 eV on Cu)", "starting_structure": "a calculated one from the Alexandria database"}, "ground_state": {"method": "r²SCAN+U", "program": "our DFT code", "energy_above_hull_meV_per_atom": 64, "magnetic_order": "antiferromagnetic"}, "notes_on_the_results": {"notes": ["The remaining notes are on the crystal's structure and ground state.", "The electrons with a U may settle in several states, and this is the lowest that a search found in this cell.", "The crystal has moments on Ag, which has no U, and in our tests on such compounds the gap in r²SCAN+U was typically a third of HSE06's."]}, "run_times": {"this_property": ["Our DFT code, r²SCAN+U single point with density of states (18 atoms, 108 k-points, 864-point k-mesh for the density of states, spin-polarised): 2.5 min on 16 vCPUs (Intel Xeon)."]}}